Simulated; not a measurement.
{"formula": "MnFe2O4", "space_group": "Fd-3m", "property": "the elastic constants, and the bulk, shear and Young's moduli", "method": {"name": "small strains, starting from the crystal as relaxed in LAK", "program": "VASP 6.6.1", "run_in": "LAK", "as_run": ["VASP strained the relaxed crystal, in LAK."], "in_general": "The cell is strained slightly along each independent direction, its atoms are relaxed, and the elastic constants are read from the stresses, in the ground state's own method and magnetic order. The moduli are Hill's means for a dense polycrystal at 0 K. They say how a perfect crystal gives at first, and nothing of when it yields or breaks. Our DFT code, VASP or ABINIT gives the forces and stresses, and our own scripts fit the constants to them. Outside our DFT code they also relax the atoms, and they correct VASP's stress for its cutoff.", "caveats": ["It is calculated as a normal spinel, with all the Mn on the tetrahedral sites. Real samples are partly inverted."]}, "notes": ["VASP strained the relaxed crystal, in LAK."], "values": {"bulk_modulus_in_GPa": 161, "shear_modulus_in_GPa": 66, "Young's_modulus_in_GPa": 175}, "structure": {"origin_choice": 2, "cell": {"a": 8.56}, "sites": [["Mn", "8a", 0.125, 0.125, 0.125], ["Fe", "16d", 0.5, 0.5, 0.5], ["O", "32e", 0.2603, 0.2603, 0.2603]], "relaxed_in": "LAK", "starting_structure": "a measured one from the Crystallography Open Database"}, "notes_on_the_results": {"notes": ["Elastic constants in GPa (atoms relaxed under strains of about 1%): C₁₁ = 223, C₁₂ = 131, C₄₄ = 85.1.", "A polycrystal, by Hill's mean: bulk modulus 161 GPa, shear modulus 66.5 GPa, Young's modulus 175 GPa, Poisson's ratio 0.32."]}, "run_times": {"this_calculation": ["The learned potential PET-OMat, finite-difference Hessian to precondition DFT's relaxation, 3 runs (14 atoms): 12 to 13 s each on 4 vCPUs (Intel Xeon), summing to 37 s.", "VASP, LAK relaxation in a fixed cell for the elastic constants, 2 runs (14 atoms, 10×10×10 k-mesh, spin-polarised): 36 min (3 steps) and 66 min (6 steps) on 32 vCPUs (AMD EPYC).", "VASP, LAK relaxation in a fixed cell for the elastic constants (14 atoms, 10×10×10 k-mesh, spin-polarised, 2 steps): 13 min on 16 vCPUs (Intel Xeon).", "Together these used 58 vCPU-hours."]}}